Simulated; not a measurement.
{"formula": "MgZnMnF6", "space_group": "P-31c", "property": "altermagnetism and spin splitting", "method": {"name": "r²SCAN+U (U = 1.7 eV on Mn)", "program": "dft", "known_error": "Its classing of a given order agreed with a second analysis for all 137 antiferromagnets in our tests, and r²SCAN overstated the largest splitting by 40% in the one metal that we set against photoemission (Yang et al., arXiv:2405.12575)."}, "notes": ["These values belong to the calculated collinear order, which may well not be the real one, and another order would have others.", "In the calculated order, spins are opposed in all of the Mn–Mn pairs at 4.57 Å and in none at 5.16 Å. The real crystal's pattern can be another.", "A mean splitting is over a k-mesh with points where symmetry allows no splitting, which in our tests made it typically 5% too low, and can hide most of a small one.", "The remaining notes are on the crystal's structure and ground state.", "In our tests on five chlorides and bromides, the gap in r²SCAN with a U was up to 1.5 eV too narrow. We have tested no fluoride, whose gap may be several eV too narrow.", "r²SCAN+U can choose the wrong magnetic order, or give one to a crystal that really has none."], "caution": "Some of these results are doubtful; see the notes after them.", "structure": {"cell": {"a": 5.161, "c": 9.139}, "sites": [["Mg", "2c", "1/3", "2/3", 0.25], ["Zn", "2d", "2/3", "1/3", 0.25], ["Mn", "2b", 0, 0, 0], ["F", "12i", 0.0067, 0.3462, 0.1329]], "relaxed_in": "r²SCAN+U (U = 1.7 eV on Mn)", "starting_structure": "a calculated one from the Alexandria database"}, "values": {"is_altermagnet": true, "largest_spin_moment_within_a_sphere_μB": 4.31, "wave_type": "g", "mean_splitting_in_the_top_1_eV_of_filled_states_eV": 0.004, "mean_splitting_in_the_bottom_1_eV_of_empty_states_eV": 0.002, "largest_splitting_in_those_filled_states_eV": 0.013, "is_clearly_below_other_sorts_of_order": false, "best_other_order_less_best_altermagnet_meV_per_magnetic_atom": 0.2}, "ground_state": {"method": "r²SCAN+U", "program": "dft", "energy_above_hull_meV_per_atom": 19, "magnetic_order": "antiferromagnetic", "kind_of_order_is_decided_in_this_method": false}, "notes_on_the_results": {"notes": ["It is an altermagnet, of g-wave type. No translation or inversion takes one spin's atoms to the other's, but a twofold rotation does. So the two spins' bands are split, with a sign that changes across four surfaces through Γ. Of the orders that were searched, the best that isn't an altermagnet lies within 0.5 meV per Mn of it, which is too close to rank. That compares the best order of each sort on the structure and k-points of the search's rougher runs, and so leaves out what each gains by relaxing. An order that alternates from cell to cell is no altermagnet. For each of the 3 distinct ways to double the cell, the one that is most like this order was also run, with no atom moved from this order's own relaxed structure. The lowest of those, which alternates across the (001) planes, lies within 0.5 meV per Mn of it, which is too close to rank. The energy that is given for the best other order counts the lowest of the doubled cells too.", "The splittings leave out spin–orbit coupling, and are between each band and the same band of the other spin at its k-point. The largest splitting found in the top 1 eV of the filled states is 0.013 eV, between −0.02 and −0.01 eV from the valence top, at a point near k = (0.38, −0.13, 0.2). Bands are paired in order of energy, which understates a splitting where they cross. Here k is in the reciprocal axes of the conventional cell.", "The remaining notes are on the crystal's structure and ground state.", "The magnetic order is undecided, since the lowest states are too close to rank with confidence.", "The gap depends on the order: in r²SCAN+U and on the same k-points, another state, with a net moment of 5.0 μB per formula unit, has a gap that is 0.37 eV narrower."]}, "run_times": {"this_property": ["r²SCAN+U single point, 4 runs (spin-polarised): from 10 s (18 atoms, 144 k-points) to 53 s (36 atoms, 72 k-points) on 16 vCPUs (AMD EPYC), summing to 1.8 min."]}}